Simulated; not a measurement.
{"formula": "GeRuS", "space_group": "Pmn2_1", "property": "Pockels effect", "method": {"name": "r²SCAN perturbation theory for χ⁽²⁾, the Raman tensors, the Born charges and the vibrations at Γ, in a clamped cell at 0 K and at low optical frequency", "program": "The DFT code, with our own scripts for combining those by Veithen, Gonze and Ghosez's formula", "known_error": "In our tests on three crystals whose gaps in r²SCAN are under 1.5 eV, CdSe's r was 0.9 times the measured one, GaAs's 1.4 times, and CuCl's had the wrong sign."}, "notes": ["r is in Voigt's notation, with x, y and z along a, b and c. Symmetry gives the entries that aren't listed, and all change sign in the inverted crystal.", "Each largest value is over all polarisations of the light and directions of the field. The field's sense, which isn't given, is the one that makes r positive, and its parts' signs follow that.", "A field E changes the refractive index n by −n³rE/2."], "values": {"largest_r_pm_per_V": 4.59, "largest_n3r_pm_per_V": 425, "largest_n3r_over_the_permittivity_along_the_field_pm_per_V": 15.6, "of_the_largest_r": {"light_polarised": "along c", "field": "along c", "electrons_part_pm_per_V": 3.39, "ions_part_pm_per_V": 1.2, "clamped_permittivity_along_the_field": 27.3, "vibrations_that_give_most": [{"frequency_cm-1": 272, "part_pm_per_V": 0.58, "kinetic_energy": "72% on Ge and 23% on Ru"}, {"frequency_cm-1": 212, "part_pm_per_V": 0.57, "kinetic_energy": "75% on Ru and 20% on Ge"}, {"frequency_cm-1": 159, "part_pm_per_V": -0.54, "kinetic_energy": "68% on Ge and 24% on Ru"}]}, "r_pm_per_V": {"r33": 4.59, "r51": 2.49, "r13": 1.9, "r23": 0.92, "r42": 0.6}, "electrons_parts_pm_per_V": {"r33": 3.39, "r51": 1.01, "r13": 1.28, "r23": -0.01, "r42": -0.01}, "ions_parts_pm_per_V": {"r33": 1.2, "r51": 1.48, "r13": 0.63, "r23": 0.93, "r42": 0.61}, "refractive_indices_for_light_polarised": {"along a": 4.023, "along b": 4.273, "along c": 4.524}}, "structure": {"cell": {"a": 2.969, "b": 5.312, "c": 6.063}, "sites": [["Ge", "2a", 0, 0.0794, 0], ["Ru", "2a", 0, 0.2752, 0.3592], ["S", "2a", 0, 0.4236, 0.7373]], "relaxed_in": "r²SCAN", "starting_structure": "a calculated one from the Alexandria database"}, "ground_state": {"method": "r²SCAN", "program": "dft", "energy_above_hull_meV_per_atom": 20, "magnetic_order": "none"}, "notes_on_the_results": {"notes": ["The electrons' response keeps r²SCAN's own gap, which is about 0.9 eV on its k-mesh, though a mesh can miss the band edges. The cell is clamped, as above its acoustic resonances, so the part that a piezoelectric strain adds is left out.", "The product n³r is largest for about the same light and field as r.", "The ratio of n³r to the clamped permittivity along the field is largest for about the same light and field as r.", "The remaining notes are on the crystal's structure and ground state.", "The crystal lies 20 meV per atom above another structure of this formula, one from Alexandria in space group Pmn2_1 too but with its atoms arranged differently.", "At its size, the gap in r²SCAN is typically 20 to 40% too narrow, by our tests, and can be under half the real one."]}, "run_times": {"this_property": ["r²SCAN DFPT Raman tensors and χ⁽²⁾ with their ground state (6 atoms, 160 k-points, 728-point k-mesh for the density and further k-points of its own for the field's response): 3.3 min on 16 vCPUs (Intel Xeon).", "r²SCAN DFPT Γ-point phonons, permittivity and Born charges with their ground state (6 atoms, 240 k-points, further k-points of its own for the field's response): 17 s on 16 vCPUs (AMD EPYC).", "Together these used 58 vCPU-minutes."]}}